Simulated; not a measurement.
{"formula": "PmPaSe4", "space_group": "C2/m", "property": "electric field gradients and quadrupole couplings", "method": {"name": "r²SCAN+rVV10", "program": "our DFT code", "known_error": "In our tests on 74 crystals, 83 quadrupole couplings of various elements lay typically 10% from the measured ones, and within 25% four times in five, though small ones can be far off."}, "notes": ["The gradients are for atoms at rest. Vzz is the tensor's principal value of largest size. A site's number counts its element's sites in the structure's order. The gradients are calculated with harder PAW data than usual, which can change the gradients at elements other than Pa by about a tenth.", "Spin–orbit coupling is left out, which can move the gradients at and beside Pa. In our tests it moved some heavy elements' by next to nothing, and Bi's in Bi₂Se₃ by over half.", "The remaining notes are on the crystal's structure and ground state.", "Few compounds of Pa have been made, so a missing competing phase is likelier than usual.", "Pm is calculated as trivalent, with its 4f electrons held in the core, so their moment and levels are left out. Its PAW file is pslibrary's, regenerated with an added f projector that was set by agreement with VASP.", "The gap in r²SCAN+rVV10 is typically 20 to 30% too narrow, by our tests.", "With spin–orbit coupling a gap in r²SCAN+rVV10 is usually too narrow, so it needn't be nearer the real one than the gap without.", "The ground state's values with spin–orbit coupling are our DFT code's without it, plus the changes that VASP finds in r²SCAN, since our DFT code can't add it with our PAW files that hold 4f electrons in the core."], "caution": "The crystal's structure or ground state is in some doubt; see the notes after the results.", "values": {"sites": {"Pm": {"Vzz_1e21_V_per_m2": null}, "Pa": {"Vzz_1e21_V_per_m2": 21.3, "asymmetry": 0.28, "Vzz_axis": "at 79° to its shortest bond (to Se)"}, "Se1": {"Vzz_1e21_V_per_m2": 1.05, "asymmetry": 0.56}, "Se2": {"Vzz_1e21_V_per_m2": 2.84, "asymmetry": 0.36}}}, "structure": {"cell": {"a": 14.178, "b": 4.212, "c": 7.23, "beta": 120.16}, "sites": [["Pm", "2a", 0, 0, 0], ["Pa", "2d", 0, 0.5, 0.5], ["Se", "4i", 0.1238, 0, 0.4726], ["Se", "4i", 0.377, 0, 0.0641]], "relaxed_in": "r²SCAN+rVV10", "starting_structure": "a calculated one from the Alexandria database"}, "ground_state": {"method": "r²SCAN+rVV10", "program": "our DFT code", "energy_above_hull_meV_per_atom": 53, "magnetic_order_without_4f_moments": "none"}, "notes_on_the_results": {"notes": ["In 10²¹ V/m², Vzz comes out as +7.61 (asymmetry 0.18) at Pm. That isn't given as a value, since the 4f electrons are frozen as a round shell, which leaves out their own gradient.", "The remaining notes are on the crystal's structure and ground state.", "The ground state's band edges weren't searched for again with spin–orbit coupling, so its gap with that may be too wide."]}, "run_times": {"this_property": ["Our DFT code, r²SCAN+rVV10 single point with electric field gradients (6 atoms, 225 k-points, 800 eV cutoff): 1.7 min on 4 vCPUs (Intel Xeon)."]}}